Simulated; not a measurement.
{"material": "amorphous La₀.₅Ta₀.₅O₁.₇₁N₀.₁₉ on InAs", "family": "amorphous insulators on silicon, germanium and other cubic channels", "design": {"channel": "InAs", "host": "La", "guest": "Ta", "share": 0.5, "nitrogen": 0.1}, "what": "one cell of amorphous La₀.₅Ta₀.₅O₁.₇₁N₀.₁₉", "formula": "La16Ta16N6O55", "method": "Quenched from the melt with the learned potential PET-MAD, which also gave the vibrations, and relaxed with its cell in r²SCAN (our DFT code). The gap with vibrations is from one snapshot, so its difference from the gap at rest is noisy. A gap is at Γ. It passes over one filled level for every 20 anions, and up to as many empty ones that are spread over fewer than ten atoms. The optical permittivity is from r²SCAN in VASP.", "check_against_measurements": {"summary": "This method failed its check, against internal photoemission from one group on 12 channels and photoemission from seven groups on silicon. Between channels, a change in the insulator's conduction edge over the channel's valence edge was 0.68 eV off (root mean square), where 0.5 was allowed and predicting no change gives 0.70. A change of insulator was 0.69 eV off for electrons, against 0.64, and 0.87 for holes, against 0.92. Without silica, both were about twice as far off as predicting no change. Against internal photoemission, the conduction edges of insulators other than silica lay 0.5 eV too low on silicon, on average, and 0.5 eV too high on germanium. Barriers for holes were 0.7 eV too high on average, and Al₂O₃'s and HfO₂'s on silicon 0.9 to 2.3 eV too high. Nine of the alloy channels weren't compared, SiGe among them. The channel's gap, which the barrier for electrons subtracts, is unchecked, as are the density, the permittivity and the bonds.", "properties": {}}, "caveats": ["By our own rule, a cell is partly crystallised if its cations' strongest Bragg peak is over half a perfect crystal's. Glassy ones have 0.15 to 0.4 of it, and some lie between.", "The hybrid's gaps of these glasses can miss those of real films by about 2 eV either way. Silica's is 9.9 eV against a measured 8.9 (Afanas'ev and Stesmans, 2000)."], "quench_ps": 13.8, "partly_crystallised": false, "density_g_cm3": 6.811, "optical_permittivity_zz": 4.146, "gap_ev": {"r2scan": 3.853, "hse06": 4.793, "dielectric_dependent_pbe0": 5.478, "dielectric_dependent_pbe0_with_vibrations": 4.829}, "cations": {"La": {"anions_around": 7.125, "median_bond_angstrom": 2.514}, "Ta": {"anions_around": 5.312, "median_bond_angstrom": 1.957}}, "largest_force_left_ev_angstrom": 0.057, "structure_from_learned_potential": {"lattice_angstrom": [[11.435, 0.0, 0.0], [0.0, 11.435, 0.0], [0.0, 0.0, 11.435]], "sites_fractional": [["O", 0.74, 0.9957, 0.3759], ["N", 0.1205, 0.2181, 0.3534], ["O", 0.9374, 0.2827, 0.1815], ["Ta", 0.6491, 0.9709, 0.2392], ["Ta", 0.4277, 0.8598, 0.375], ["Ta", 0.2099, 0.0066, 0.839], ["O", 0.9433, 0.2541, 0.667], ["N", 0.8843, 0.7645, 0.2232], ["La", 0.7523, 0.2612, 0.0515], ["O", 0.7798, 0.6013, 0.7772], ["O", 0.6746, 0.3907, 0.5906], ["Ta", 0.218, 0.5726, 0.846], ["La", 0.7094, 0.6282, 0.5831], ["La", 0.4607, 0.695, 0.0384], ["O", 0.6742, 0.8762, 0.0947], ["O", 0.5341, 0.2605, 0.989], ["O", 0.9936, 0.9341, 0.406], ["La", 0.8984, 0.4263, 0.7688], ["O", 0.8192, 0.8383, 0.8797], ["Ta", 0.5173, 0.1613, 0.8637], ["La", 0.1494, 0.9083, 0.5452], ["O", 0.3698, 0.7039, 0.4449], ["O", 0.2763, 0.5772, 0.6594], ["O", 0.1324, 0.1637, 0.8095], ["O", 0.7333, 0.1015, 0.1726], ["O", 0.6819, 0.3792, 0.232], ["O", 0.5046, 0.8868, 0.5247], ["La", 0.8099, 0.3892, 0.4169], ["O", 0.436, 0.5115, 0.1452], ["N", 0.2636, 0.4258, 0.8965], ["O", 0.6256, 0.8001, 0.3094], ["N", 0.2674, 0.9205, 0.7191], ["O", 0.4418, 0.3071, 0.2649], ["O", 0.0737, 0.524, 0.7604], ["Ta", 0.8853, 0.8644, 0.7301], ["Ta", 0.5312, 0.4373, 0.2585], ["La", 0.3415, 0.1583, 0.3766], ["La", 0.0759, 0.5667, 0.55], ["O", 0.88, 0.507, 0.5752], ["O", 0.5137, 0.5138, 0.399], ["O", 0.605, 0.9105, 0.7589], ["Ta", 0.6375, 0.8979, 0.9235], ["O", 0.839, 0.0258, 0.7103], ["Ta", 0.0675, 0.3462, 0.2619], ["Ta", 0.7353, 0.6962, 0.2443], ["O", 0.0442, 0.9551, 0.1807], ["O", 0.3622, 0.6678, 0.8645], ["O", 0.4596, 0.2936, 0.7686], ["O", 0.7781, 0.8208, 0.6154], ["O", 0.5116, 0.6238, 0.6226], ["O", 0.3624, 0.1031, 0.8756], ["Ta", 0.0689, 0.2145, 0.5217], ["La", 0.269, 0.9562, 0.157], ["O", 0.2336, 0.1685, 0.5539], ["O", 0.1873, 0.4212, 0.1794], ["N", 0.4933, 0.0006, 0.2775], ["O", 0.1443, 0.6499, 0.9672], ["N", 0.2868, 0.9422, 0.3836], ["O", 0.2812, 0.1512, 0.1644], ["O", 0.478, 0.8866, 0.9542], ["O", 0.1036, 0.7211, 0.4048], ["La", 0.438, 0.7953, 0.7232], ["O", 0.7478, 0.4405, 0.9427], ["O", 0.6207, 0.7167, 0.9109], ["La", 0.9172, 0.0873, 0.2868], ["O", 0.0017, 0.4583, 0.3586], ["O", 0.2548, 0.506, 0.4337], ["O", 0.9081, 0.218, 0.4438], ["O", 0.6158, 0.164, 0.7178], ["O", 0.0123, 0.7818, 0.6711], ["O", 0.8947, 0.6334, 0.9944], ["Ta", 0.5497, 0.2926, 0.6167], ["O", 0.1412, 0.7608, 0.1789], ["La", 0.2576, 0.3165, 0.717], ["O", 0.6701, 0.6167, 0.1135], ["Ta", 0.3838, 0.5552, 0.5303], ["O", 0.8903, 0.2134, 0.8894], ["O", 0.0391, 0.0688, 0.6064], ["O", 0.6468, 0.0692, 0.9314], ["O", 0.0269, 0.9656, 0.8278], ["Ta", 0.7496, 0.6045, 0.941], ["La", 0.6639, 0.0057, 0.5709], ["Ta", 0.9651, 0.1287, 0.7708], ["La", 0.2515, 0.6186, 0.2686], ["O", 0.3882, 0.7771, 0.2188], ["La", 0.0192, 0.7982, 0.0056], ["O", 0.7531, 0.5938, 0.3675], ["O", 0.4153, 0.3854, 0.5716], ["O", 0.5408, 0.1856, 0.4967], ["O", 0.2067, 0.91, 0.9697], ["La", 0.3299, 0.3169, 0.0668], ["O", 0.1108, 0.3632, 0.5774], ["Ta", 0.0257, 0.8199, 0.2904]]}, "structure_after_r2scan": {"lattice_angstrom": [[11.197, 0.001, -0.036], [0.001, 11.538, -0.048], [-0.036, -0.048, 11.477]], "sites_fractional": [["O", 0.7475, 0.0073, 0.3886], ["N", 0.1122, 0.2163, 0.3418], ["O", 0.9387, 0.2803, 0.1646], ["Ta", 0.6576, 0.9774, 0.2538], ["Ta", 0.4301, 0.8554, 0.3757], ["Ta", 0.2093, 0.0003, 0.8448], ["O", 0.9688, 0.2664, 0.6698], ["N", 0.8994, 0.7541, 0.2258], ["La", 0.7427, 0.2572, 0.0403], ["O", 0.7787, 0.6161, 0.7667], ["O", 0.6843, 0.3865, 0.6163], ["Ta", 0.218, 0.5715, 0.8399], ["La", 0.7147, 0.6469, 0.5653], ["La", 0.4541, 0.6833, 0.0351], ["O", 0.7051, 0.8791, 0.1108], ["O", 0.5307, 0.2449, 0.9708], ["O", 0.0003, 0.9398, 0.3986], ["La", 0.8722, 0.4261, 0.7539], ["O", 0.8121, 0.8435, 0.8901], ["Ta", 0.5164, 0.1275, 0.8544], ["La", 0.1468, 0.9178, 0.5475], ["O", 0.3909, 0.695, 0.4372], ["O", 0.2771, 0.6017, 0.652], ["O", 0.1331, 0.1584, 0.819], ["O", 0.7329, 0.1078, 0.181], ["O", 0.6802, 0.3768, 0.2251], ["O", 0.5016, 0.8905, 0.5298], ["La", 0.8011, 0.3909, 0.4157], ["O", 0.4388, 0.5152, 0.1602], ["N", 0.2814, 0.4315, 0.8906], ["O", 0.643, 0.8081, 0.3184], ["N", 0.2689, 0.9219, 0.7202], ["O", 0.44, 0.2987, 0.2584], ["O", 0.0819, 0.5045, 0.7483], ["Ta", 0.8751, 0.8724, 0.7391], ["Ta", 0.53, 0.4292, 0.2672], ["La", 0.3377, 0.1495, 0.3673], ["La", 0.0795, 0.5636, 0.5413], ["O", 0.8768, 0.5157, 0.5624], ["O", 0.5271, 0.4842, 0.42], ["O", 0.5541, 0.962, 0.7983], ["Ta", 0.6399, 0.9025, 0.9555], ["O", 0.8295, 0.0317, 0.7158], ["Ta", 0.0649, 0.3467, 0.251], ["Ta", 0.7394, 0.7032, 0.2332], ["O", 0.0449, 0.9501, 0.1715], ["O", 0.3558, 0.6786, 0.8609], ["O", 0.4259, 0.2242, 0.7435], ["O", 0.7449, 0.8356, 0.6384], ["O", 0.5234, 0.6303, 0.6241], ["O", 0.3544, 0.0835, 0.9071], ["Ta", 0.0654, 0.2149, 0.5122], ["La", 0.2957, 0.9475, 0.139], ["O", 0.2242, 0.1498, 0.5411], ["O", 0.1932, 0.4146, 0.1733], ["N", 0.4969, 0.0009, 0.2893], ["O", 0.1377, 0.6378, 0.9623], ["N", 0.2825, 0.9296, 0.3765], ["O", 0.2837, 0.1408, 0.1624], ["O", 0.4861, 0.8903, 0.0166], ["O", 0.1119, 0.7218, 0.4061], ["La", 0.4436, 0.7969, 0.7228], ["O", 0.7316, 0.4514, 0.9275], ["O", 0.6088, 0.7349, 0.899], ["La", 0.9287, 0.09, 0.2763], ["O", 0.9971, 0.4575, 0.3481], ["O", 0.2666, 0.5037, 0.4335], ["O", 0.8992, 0.2216, 0.4423], ["O", 0.6326, 0.1787, 0.73], ["O", 0.9927, 0.7883, 0.6634], ["O", 0.8896, 0.6324, 0.9883], ["Ta", 0.5484, 0.2923, 0.6304], ["O", 0.1561, 0.7602, 0.1765], ["La", 0.238, 0.3158, 0.7208], ["O", 0.6663, 0.6334, 0.0978], ["Ta", 0.3922, 0.5554, 0.5365], ["O", 0.8813, 0.2229, 0.8768], ["O", 0.0234, 0.0733, 0.6047], ["O", 0.6629, 0.0671, 0.9525], ["O", 0.02, 0.9676, 0.8257], ["Ta", 0.7426, 0.6134, 0.9286], ["La", 0.6587, 0.0188, 0.5737], ["Ta", 0.9652, 0.133, 0.767], ["La", 0.2582, 0.6141, 0.2687], ["O", 0.4022, 0.7712, 0.2197], ["La", 0.0182, 0.7934, 0.0111], ["O", 0.7429, 0.5925, 0.3487], ["O", 0.4162, 0.4005, 0.6106], ["O", 0.5435, 0.1984, 0.5017], ["O", 0.203, 0.8931, 0.9654], ["La", 0.3363, 0.2997, 0.0594], ["O", 0.1245, 0.3614, 0.5512], ["Ta", 0.0401, 0.8222, 0.2887]]}, "run_times": ["r²SCAN and HSE06 on the channel's crystal in our DFT code (8 atoms): 52 s on 16 vCPUs (AMD EPYC).", "melt, quench and vibrations of the glass with PET-MAD, 6 runs (93 atoms): 976 to 1,586 s each on 4 vCPUs (Intel Xeon).", "r²SCAN relaxation of the glass in our DFT code, 6 runs (93 atoms): 315 to 918 s each on 16 vCPUs (Intel Xeon).", "levels of the glass in our DFT code, once with HSE06 and twice with dielectric-dependent PBE0, 6 runs (93 atoms): 209 to 682 s each on 16 vCPUs (AMD EPYC, Intel Xeon).", "melt and quench of the insulator on the channel with PET-MAD, 10 runs (239 atoms): 629 to 1,453 s each on 16 vCPUs (AMD EPYC, Intel Xeon).", "r²SCAN relaxation of the stack in our DFT code, 10 runs (239 atoms): 342 to 2,094 s each on 16 vCPUs (AMD EPYC, Intel Xeon)."]}